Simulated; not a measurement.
{"formula": "LaRu2", "space_group": "Fd-3m", "property": "relaxed structure and ground state", "method": {"name": "MS2", "program": "VASP 6.6.1", "in_general": "The crystal is relaxed with density functional theory in VASP, a plane-wave PAW code, using MS2, a meta-GGA functional, with spin. DFT starts from a learned potential's guess (PET-MAD or PET-OMat) where that lies near the starting structure, and from the starting structure too where the guess goes far. A few collinear magnetic orders are tried wherever a moment survives, and the relaxation keeps the starting symmetry unless such an order lowers it. All this is at 0 K, for perfectly ordered crystals, without zero-point energy, spin–orbit coupling, a Hubbard U or long-range dispersion forces. VASP gives the energies, forces and stresses, and our own optimiser moves the atoms and the cell, with the stress corrected for the finite cutoff. In our tests, runs on one structure settled in states up to 0.17 eV per atom apart, and volumes were up to 8% too small.", "caveats": ["In our tests on magnetic metals, MS2's runs in VASP on one structure settled in states up to 0.17 eV per atom apart."]}, "caution": "Some of these results are doubtful; see the notes after them.", "values": {"volume_Å3_per_atom": 18.47, "density_g_per_cm3": 10.22, "formation_energy_eV_per_atom": -0.058, "band_gap_eV": 0.0, "magnetic_order": "ferromagnetic", "net_spin_moment_μB_per_formula_unit": 0.28, "largest_atomic_spin_moment_μB": 0.14}, "structure": {"origin_choice": 2, "cell": {"a": 7.624}, "sites": [["La", "8a", 0.125, 0.125, 0.125], ["Ru", "16d", 0.5, 0.5, 0.5]], "relaxed_in": "MS2", "starting_structure": "a measured one from the Crystallography Open Database", "before_relaxation": {"space_group": "Fd-3m", "origin_choice": 2, "cell": {"a": 7.71}, "sites": [["La", "8a", 0.125, 0.125, 0.125], ["Ru", "16d", 0.5, 0.5, 0.5]]}}, "measured": ["Measured at an unlisted temperature: a = 7.710 Å (Dewees et al., Journal of the Less-Common Metals 86, L9, 1982; COD 1523459). The relaxed volume is 3.3% smaller."], "notes_on_the_results": {"notes": ["Relaxed LaRu₂: space group Fd-3m, 6 atoms in the primitive cell, 18.47 Å³ per atom, 10.22 g/cm³", "Neighbours: La has 12 Ru at 3.16 Å and 4 La at 3.30 Å. Ru has 6 Ru at 2.70 Å and 6 La at 3.16 Å [icosahedron].", "Formation energy: −0.058 eV per atom, from double hcp La (space group P6_3/mmc) and hcp Ru (space group P6_3/mmc).", "Magnetism: undecided, since the lowest states are too close to rank with confidence. The results here are for one of them, which is ferromagnetic, with a net moment of 0.28 μB per formula unit (μ₀M = 0.060 T). The moments within atomic spheres, whose radii are about 0.4 of each atom's shortest bond and so grow with it, are Ru 0.14 μB. DFT often gives a metal weak moments that the real one lacks, so these may not be real.", "This is the lowest state found from seven collinear starts. On the structure relaxed from parallel spins, rougher runs with fewer k-points give the states these energies in meV per Ru: parallel, −0.9; no moments, 0. With the full k-points, and relaxed only where that promised a gain, the best other state lies 1.6 meV per Ru higher.", "Band gap (MS2): none, so it is a metal. The density of states at the Fermi level, averaged over about 0.1 eV, is 0.90 per eV per atom. Its spin polarisation is 32%, in favour of the minority spin."]}, "run_times": {"this_calculation": ["VASP, MS2 single point, 10 runs (6 atoms): from 2.0 min (6×6×6 k-mesh, light settings) to 13 min (432 k-points, spin-polarised) on 4 vCPUs (AMD EPYC), summing to 51 min.", "The learned potential PET-OMat, finite-difference Hessian to precondition DFT's relaxation (6 atoms): 6 s on 4 vCPUs (AMD EPYC).", "VASP, MS2 relaxation (6 atoms, 6×6×6 k-mesh, 3 steps): 6.5 min on 4 vCPUs (AMD EPYC).", "VASP, MS2 single point with band energies (6 atoms, 432 k-points, bands at 45 k-points, spin-polarised): 3.3 min on 16 vCPUs (AMD EPYC).", "Together these used 4.7 vCPU-hours."]}}